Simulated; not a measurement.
{"series": "Core levels after adsorption of MeSO3H on the metals, nitrides and oxides that meet in selective deposition", "what_changes": "the surface", "about": "These values are gathered from the members' own records, and the series may have further members that aren't given here. A pair of members is compared in the methods that have both. The methods disagree on it if two put it in opposite orders, each by more than any stated margin, and it's otherwise too close to tell if one is within that margin. Signs are counted likewise. A percentage is null where the mean size is within the margin. Agreement between methods doesn't show that they're right.", "quantities": [{"quantity": "O 1s binding energy from the Fermi level, in eV", "methods_and_checks": ["Plane-wave PAW DFT in VASP 6.6.1, as the difference of total energies with and without a core hole, corrected on a surface for the hole's periodic images. Each functional takes the same structure, which r²SCAN+rVV10 in our DFT code relaxed, mostly from a learned potential's proposal. Each element's binding energies are tied to one measured line, so the functionals' agreement on their size shows little, and it's their changes between members that test them. The runs have a frozen core, and on our test molecules r²SCAN's 2p shifts of Al, Si, P and S were on average 6 to 7% larger than all-electron PySCF's, by up to 0.6 eV, and some metals' were off by as large a share or more. A small shift whose initial- and final-state parts nearly cancel can be off by a larger one. A member with unlike atoms of an element gives the sort that its note names. Unless the quantity names an element, that atom can be of another element from one member to the next, as the one that binds comes first. Outside metals each face has its own zero, its vacuum level, so a change of binding energy between faces includes that of their potentials, and spectra wouldn't show it as it stands. Members can differ in their site and coverage, and their own records have the known errors."], "members": [{"member": "bare Cu(111)", "note": "1s of O in MeSO3H, bonded to S, and to Cu of the surface; its sort is unchecked against measurements", "r²SCAN": 532.19, "RPBE": 532.13, "PBEsol": 532.15}, {"member": "bare Co(0001)", "note": "1s of O in MeSO3H, bonded to S, and to Co of the surface; its sort is unchecked against measurements", "r²SCAN": 532.09, "RPBE": 532.13, "PBEsol": 532.17}, {"member": "bare Ru(0001)", "note": "1s of O in MeSO3H, bonded to S, and to Ru of the surface; its sort is unchecked against measurements", "r²SCAN": 532.82, "RPBE": 532.69, "PBEsol": 532.74}, {"member": "Ru(0001), with a quarter layer of O in hcp hollows (2×2)", "note": "1s of O in MeSO3H, bonded to S, and to Ru of the surface; its sort is unchecked against measurements", "r²SCAN": 532.02, "RPBE": 531.97, "PBEsol": 532.03}, {"member": "bare Mo(110)", "note": "1s of O in MeSO3H, bonded to S, and to Mo of the surface; its sort is unchecked against measurements", "r²SCAN": 533.16, "RPBE": 533.01, "PBEsol": 533.1}, {"member": "Mo(110), with half a layer of O in threefold hollows (2×1)", "note": "1s of O in MeSO3H, bonded to S, and to Mo of the surface; its sort is unchecked against measurements", "r²SCAN": 532.26, "RPBE": 532.18, "PBEsol": 532.27}, {"member": "bare W(110)", "note": "1s of O in MeSO3H, bonded to S, and to W of the surface; its sort is unchecked against measurements", "r²SCAN": 532.63, "RPBE": 532.58, "PBEsol": 532.68}, {"member": "bare TiN(100)", "note": "1s of O in MeSO3H, bonded to S, and to Ti of the surface; its sort is unchecked against measurements", "r²SCAN": 534.19, "RPBE": 533.88, "PBEsol": 534.0}], "agreement": {"margin": 0.1, "all methods": {"on_each_member's_sign": {"agree": 8, "disagree": 0}, "on_each_pair's_order": {"agree": 23, "disagree": 0, "too_close_to_tell": 5}}, "RPBE against r²SCAN": {"on_each_member's_sign": {"agree": 8, "disagree": 0}, "on_each_pair's_order": {"agree": 24, "disagree": 0, "too_close_to_tell": 4}, "mean_difference": -0.0988, "mean_absolute_difference_as_percent_of_the_mean_size": 0.0, "mean_absolute_difference_in_changes_between_members_as_percent_of_their_mean_size": 14.1}, "PBEsol against r²SCAN": {"on_each_member's_sign": {"agree": 8, "disagree": 0}, "on_each_pair's_order": {"agree": 23, "disagree": 0, "too_close_to_tell": 5}, "mean_difference": -0.0275, "mean_absolute_difference_as_percent_of_the_mean_size": 0.0, "mean_absolute_difference_in_changes_between_members_as_percent_of_their_mean_size": 12.3}}}, {"quantity": "shift from free MeSO3H's O bonded to S, in eV", "methods_and_checks": ["Plane-wave PAW DFT in VASP 6.6.1, as the difference of total energies with and without a core hole, corrected on a surface for the hole's periodic images. Each functional takes the same structure, which r²SCAN+rVV10 in our DFT code relaxed, mostly from a learned potential's proposal. Each element's binding energies are tied to one measured line, so the functionals' agreement on their size shows little, and it's their changes between members that test them. The runs have a frozen core, and on our test molecules r²SCAN's 2p shifts of Al, Si, P and S were on average 6 to 7% larger than all-electron PySCF's, by up to 0.6 eV, and some metals' were off by as large a share or more. A small shift whose initial- and final-state parts nearly cancel can be off by a larger one. A member with unlike atoms of an element gives the sort that its note names. Unless the quantity names an element, that atom can be of another element from one member to the next, as the one that binds comes first. Outside metals each face has its own zero, its vacuum level, so a change of binding energy between faces includes that of their potentials, and spectra wouldn't show it as it stands. Members can differ in their site and coverage, and their own records have the known errors."], "members": [{"member": "bare Cu(111)", "note": "1s of O in MeSO3H, bonded to S, and to Cu of the surface; counted from free MeSO3H's O bonded to S; its sort is unchecked against measurements", "r²SCAN": -1.35, "RPBE": -1.54, "PBEsol": -1.4}, {"member": "bare Co(0001)", "note": "1s of O in MeSO3H, bonded to S, and to Co of the surface; counted from free MeSO3H's O bonded to S (the one at 538.48 eV in r²SCAN, 1.43 Å from its heavy neighbour); its sort is unchecked against measurements", "r²SCAN": -1.38, "RPBE": -1.46, "PBEsol": -1.29}, {"member": "bare Ru(0001)", "note": "1s of O in MeSO3H, bonded to S, and to Ru of the surface; counted from free MeSO3H's O bonded to S; its sort is unchecked against measurements", "r²SCAN": -0.57, "RPBE": -0.77, "PBEsol": -0.6}, {"member": "Ru(0001), with a quarter layer of O in hcp hollows (2×2)", "note": "1s of O in MeSO3H, bonded to S, and to Ru of the surface; counted from free MeSO3H's O bonded to S; its sort is unchecked against measurements", "r²SCAN": -1.17, "RPBE": -1.29, "PBEsol": -1.14}, {"member": "bare Mo(110)", "note": "1s of O in MeSO3H, bonded to S, and to Mo of the surface; counted from free MeSO3H's O bonded to S; its sort is unchecked against measurements", "r²SCAN": -0.65, "RPBE": -0.87, "PBEsol": -0.68}, {"member": "Mo(110), with half a layer of O in threefold hollows (2×1)", "note": "1s of O in MeSO3H, bonded to S, and to Mo of the surface; counted from free MeSO3H's O bonded to S (the one at 538.48 eV in r²SCAN, 1.43 Å from its heavy neighbour); its sort is unchecked against measurements", "r²SCAN": -1.13, "RPBE": -1.29, "PBEsol": -1.14}, {"member": "bare W(110)", "note": "1s of O in MeSO3H, bonded to S, and to W of the surface; counted from free MeSO3H's O bonded to S (the one at 538.48 eV in r²SCAN, 1.43 Å from its heavy neighbour); its sort is unchecked against measurements", "r²SCAN": -0.93, "RPBE": -1.11, "PBEsol": -0.97}, {"member": "bare TiN(100)", "note": "1s of O in MeSO3H, bonded to S, and to Ti of the surface; counted from free MeSO3H's O bonded to S; its sort is unchecked against measurements", "r²SCAN": -1.5, "RPBE": -1.77, "PBEsol": -1.57}, {"member": "hydroxylated monoclinic HfO₂(-111), with 2.3 terminal OH and 2.3 bridging OH per nm²", "note": "1s of O in MeSO3H, bonded to S, and to Hf of the surface; counted from free MeSO3H's O bonded to S; its sort is unchecked against measurements", "r²SCAN": 0.01, "HSE06": 0.02, "PBEsol": -0.12}, {"member": "amorphous SiO₂ with 4.1 OH per nm²", "note": "1s of O in MeSO3H (which has no bond to the surface), bonded to S; counted from free MeSO3H's O bonded to S; its sort is unchecked against measurements", "r²SCAN": -0.62, "HSE06": -0.63, "PBEsol": -0.68}, {"member": "α-cristobalite SiO₂(101) with 4.9 single silanols per nm²", "note": "1s of O in MeSO3H (which has no bond to the surface), bonded to S; the mean of 1 at -0.59 and 1 at -0.50 in r²SCAN; counted from free MeSO3H's O bonded to S and free MeSO3H's O bonded to S (the one at 538.48 eV in r²SCAN, 1.43 Å from its heavy neighbour); its sort is unchecked against measurements", "r²SCAN": -0.54, "HSE06": -0.55, "PBEsol": -0.58}, {"member": "amorphous SiO₂ with 4.1 Si–CH₃ per nm²", "note": "1s of O in MeSO3H (which has no bond to the surface), bonded to S; counted from free MeSO3H's O bonded to S; its sort is unchecked against measurements", "r²SCAN": -1.65, "HSE06": -1.67, "PBEsol": -1.71}, {"member": "α-cristobalite SiO₂(101) with 2.4 OSiMe₃ and 2.4 OH per nm²", "note": "1s of O in MeSO3H (which has no bond to the surface), bonded to S; counted from free MeSO3H's O bonded to S; its sort is unchecked against measurements", "r²SCAN": -1.2, "HSE06": -1.21, "PBEsol": -1.26}], "agreement": {"margin": 0.1, "all methods": {"on_each_member's_sign": {"agree": 12, "disagree": 0, "too_close_to_tell": 1}, "on_each_pair's_order": {"agree": 67, "disagree": 0, "too_close_to_tell": 11}}, "PBEsol against r²SCAN": {"on_each_member's_sign": {"agree": 12, "disagree": 0, "too_close_to_tell": 1}, "on_each_pair's_order": {"agree": 67, "disagree": 0, "too_close_to_tell": 11}, "mean_difference": -0.0354, "mean_absolute_difference_as_percent_of_the_mean_size": 5.5, "mean_absolute_difference_in_changes_between_members_as_percent_of_their_mean_size": 10.1}, "RPBE against r²SCAN": {"on_each_member's_sign": {"agree": 8, "disagree": 0}, "on_each_pair's_order": {"agree": 25, "disagree": 0, "too_close_to_tell": 3}, "mean_difference": -0.178, "mean_absolute_difference_as_percent_of_the_mean_size": 16.4, "mean_absolute_difference_in_changes_between_members_as_percent_of_their_mean_size": 17.1}, "HSE06 against r²SCAN": {"on_each_member's_sign": {"agree": 4, "disagree": 0, "too_close_to_tell": 1}, "on_each_pair's_order": {"agree": 9, "disagree": 0, "too_close_to_tell": 1}, "mean_difference": -0.008, "mean_absolute_difference_as_percent_of_the_mean_size": 1.5, "mean_absolute_difference_in_changes_between_members_as_percent_of_their_mean_size": 1.5}}}, {"quantity": "S 2p3/2 binding energy from the Fermi level, in eV", "methods_and_checks": ["Plane-wave PAW DFT in VASP 6.6.1, as the difference of total energies with and without a core hole, corrected on a surface for the hole's periodic images. Each functional takes the same structure, which r²SCAN+rVV10 in our DFT code relaxed, mostly from a learned potential's proposal. Each element's binding energies are tied to one measured line, so the functionals' agreement on their size shows little, and it's their changes between members that test them. The runs have a frozen core, and on our test molecules r²SCAN's 2p shifts of Al, Si, P and S were on average 6 to 7% larger than all-electron PySCF's, by up to 0.6 eV, and some metals' were off by as large a share or more. A small shift whose initial- and final-state parts nearly cancel can be off by a larger one. A member with unlike atoms of an element gives the sort that its note names. Unless the quantity names an element, that atom can be of another element from one member to the next, as the one that binds comes first. Outside metals each face has its own zero, its vacuum level, so a change of binding energy between faces includes that of their potentials, and spectra wouldn't show it as it stands. Members can differ in their site and coverage, and their own records have the known errors."], "members": [{"member": "bare Cu(111)", "note": "2p3/2 of S in MeSO3H, bonded to 3 O and C; its sort is unchecked against measurements", "r²SCAN": 168.6, "RPBE": 168.34, "PBEsol": 168.14}, {"member": "bare Co(0001)", "note": "2p3/2 of S in MeSO3H, bonded to 3 O and C; its sort is unchecked against measurements", "r²SCAN": 168.48, "RPBE": 168.29, "PBEsol": 168.1}, {"member": "bare Ru(0001)", "note": "2p3/2 of S in MeSO3H, bonded to 3 O and C; its sort is unchecked against measurements", "r²SCAN": 169.27, "RPBE": 168.93, "PBEsol": 168.78}, {"member": "Ru(0001), with a quarter layer of O in hcp hollows (2×2)", "note": "2p3/2 of S in MeSO3H, bonded to 3 O and C; its sort is unchecked against measurements", "r²SCAN": 168.4, "RPBE": 168.16, "PBEsol": 167.98}, {"member": "bare Mo(110)", "note": "2p3/2 of S in MeSO3H, bonded to 3 O and C; its sort is unchecked against measurements", "r²SCAN": 169.55, "RPBE": 169.19, "PBEsol": 169.07}, {"member": "Mo(110), with half a layer of O in threefold hollows (2×1)", "note": "2p3/2 of S in MeSO3H, bonded to 3 O and C; its sort is unchecked against measurements", "r²SCAN": 168.64, "RPBE": 168.38, "PBEsol": 168.22}, {"member": "bare W(110)", "note": "2p3/2 of S in MeSO3H, bonded to 3 O and C; its sort is unchecked against measurements", "r²SCAN": 168.85, "RPBE": 168.57, "PBEsol": 168.44}, {"member": "bare TiN(100)", "note": "2p3/2 of S in MeSO3H, bonded to 3 O and C; its sort is unchecked against measurements", "r²SCAN": 169.85, "RPBE": 169.44, "PBEsol": 169.36}], "agreement": {"margin": 0.1, "all methods": {"on_each_member's_sign": {"agree": 8, "disagree": 0}, "on_each_pair's_order": {"agree": 24, "disagree": 0, "too_close_to_tell": 4}}, "RPBE against r²SCAN": {"on_each_member's_sign": {"agree": 8, "disagree": 0}, "on_each_pair's_order": {"agree": 24, "disagree": 0, "too_close_to_tell": 4}, "mean_difference": -0.293, "mean_absolute_difference_as_percent_of_the_mean_size": 0.2, "mean_absolute_difference_in_changes_between_members_as_percent_of_their_mean_size": 13.5}, "PBEsol against r²SCAN": {"on_each_member's_sign": {"agree": 8, "disagree": 0}, "on_each_pair's_order": {"agree": 25, "disagree": 0, "too_close_to_tell": 3}, "mean_difference": -0.444, "mean_absolute_difference_as_percent_of_the_mean_size": 0.3, "mean_absolute_difference_in_changes_between_members_as_percent_of_their_mean_size": 7.8}}}, {"quantity": "shift from free MeSO3H's S bonded to 3 O and C, in eV", "methods_and_checks": ["Plane-wave PAW DFT in VASP 6.6.1, as the difference of total energies with and without a core hole, corrected on a surface for the hole's periodic images. Each functional takes the same structure, which r²SCAN+rVV10 in our DFT code relaxed, mostly from a learned potential's proposal. Each element's binding energies are tied to one measured line, so the functionals' agreement on their size shows little, and it's their changes between members that test them. The runs have a frozen core, and on our test molecules r²SCAN's 2p shifts of Al, Si, P and S were on average 6 to 7% larger than all-electron PySCF's, by up to 0.6 eV, and some metals' were off by as large a share or more. A small shift whose initial- and final-state parts nearly cancel can be off by a larger one. A member with unlike atoms of an element gives the sort that its note names. Unless the quantity names an element, that atom can be of another element from one member to the next, as the one that binds comes first. Outside metals each face has its own zero, its vacuum level, so a change of binding energy between faces includes that of their potentials, and spectra wouldn't show it as it stands. Members can differ in their site and coverage, and their own records have the known errors."], "members": [{"member": "bare Cu(111)", "note": "2p3/2 of S in MeSO3H, bonded to 3 O and C; counted from free MeSO3H's S bonded to 3 O and C; its sort is unchecked against measurements", "r²SCAN": -1.41, "RPBE": -1.58, "PBEsol": -1.48}, {"member": "bare Co(0001)", "note": "2p3/2 of S in MeSO3H, bonded to 3 O and C; counted from free MeSO3H's S bonded to 3 O and C; its sort is unchecked against measurements", "r²SCAN": -1.37, "RPBE": -1.46, "PBEsol": -1.34}, {"member": "bare Ru(0001)", "note": "2p3/2 of S in MeSO3H, bonded to 3 O and C; counted from free MeSO3H's S bonded to 3 O and C; its sort is unchecked against measurements", "r²SCAN": -0.55, "RPBE": -0.73, "PBEsol": -0.6}, {"member": "Ru(0001), with a quarter layer of O in hcp hollows (2×2)", "note": "2p3/2 of S in MeSO3H, bonded to 3 O and C; counted from free MeSO3H's S bonded to 3 O and C; its sort is unchecked against measurements", "r²SCAN": -1.25, "RPBE": -1.35, "PBEsol": -1.27}, {"member": "bare Mo(110)", "note": "2p3/2 of S in MeSO3H, bonded to 3 O and C; counted from free MeSO3H's S bonded to 3 O and C; its sort is unchecked against measurements", "r²SCAN": -0.68, "RPBE": -0.89, "PBEsol": -0.73}, {"member": "Mo(110), with half a layer of O in threefold hollows (2×1)", "note": "2p3/2 of S in MeSO3H, bonded to 3 O and C; counted from free MeSO3H's S bonded to 3 O and C; its sort is unchecked against measurements", "r²SCAN": -1.13, "RPBE": -1.25, "PBEsol": -1.17}, {"member": "bare W(110)", "note": "2p3/2 of S in MeSO3H, bonded to 3 O and C; counted from free MeSO3H's S bonded to 3 O and C; its sort is unchecked against measurements", "r²SCAN": -1.1, "RPBE": -1.27, "PBEsol": -1.19}, {"member": "bare TiN(100)", "note": "2p3/2 of S in MeSO3H, bonded to 3 O and C; counted from free MeSO3H's S bonded to 3 O and C; its sort is unchecked against measurements", "r²SCAN": -2.31, "RPBE": -2.46, "PBEsol": -2.28}, {"member": "hydroxylated monoclinic HfO₂(-111), with 2.3 terminal OH and 2.3 bridging OH per nm²", "note": "2p3/2 of S in MeSO3H, bonded to 3 O and C; counted from free MeSO3H's S bonded to 3 O and C; its sort is unchecked against measurements", "r²SCAN": 0.26, "HSE06": 0.3, "PBEsol": 0.14}, {"member": "amorphous SiO₂ with 4.1 OH per nm²", "note": "2p3/2 of S in MeSO3H (which has no bond to the surface), bonded to 3 O and C; counted from free MeSO3H's S bonded to 3 O and C; its sort is unchecked against measurements", "r²SCAN": -0.56, "HSE06": -0.57, "PBEsol": -0.63}, {"member": "α-cristobalite SiO₂(101) with 4.9 single silanols per nm²", "note": "2p3/2 of S in MeSO3H (which has no bond to the surface), bonded to 3 O and C; counted from free MeSO3H's S bonded to 3 O and C; its sort is unchecked against measurements", "r²SCAN": -0.52, "HSE06": -0.53, "PBEsol": -0.56}, {"member": "amorphous SiO₂ with 4.1 Si–CH₃ per nm²", "note": "2p3/2 of S in MeSO3H (which has no bond to the surface), bonded to 3 O and C; counted from free MeSO3H's S bonded to 3 O and C; its sort is unchecked against measurements", "r²SCAN": -1.61, "HSE06": -1.62, "PBEsol": -1.67}, {"member": "α-cristobalite SiO₂(101) with 2.4 OSiMe₃ and 2.4 OH per nm²", "note": "2p3/2 of S in MeSO3H (which has no bond to the surface), bonded to 3 O and C; counted from free MeSO3H's S bonded to 3 O and C; its sort is unchecked against measurements", "r²SCAN": -1.15, "HSE06": -1.16, "PBEsol": -1.21}], "agreement": {"margin": 0.1, "all methods": {"on_each_member's_sign": {"agree": 13, "disagree": 0}, "on_each_pair's_order": {"agree": 66, "disagree": 0, "too_close_to_tell": 12}}, "PBEsol against r²SCAN": {"on_each_member's_sign": {"agree": 13, "disagree": 0}, "on_each_pair's_order": {"agree": 66, "disagree": 0, "too_close_to_tell": 12}, "mean_difference": -0.0469, "mean_absolute_difference_as_percent_of_the_mean_size": 5.3, "mean_absolute_difference_in_changes_between_members_as_percent_of_their_mean_size": 6.6}, "RPBE against r²SCAN": {"on_each_member's_sign": {"agree": 8, "disagree": 0}, "on_each_pair's_order": {"agree": 24, "disagree": 0, "too_close_to_tell": 4}, "mean_difference": -0.149, "mean_absolute_difference_as_percent_of_the_mean_size": 12.1, "mean_absolute_difference_in_changes_between_members_as_percent_of_their_mean_size": 8.3}, "HSE06 against r²SCAN": {"on_each_member's_sign": {"agree": 5, "disagree": 0}, "on_each_pair's_order": {"agree": 9, "disagree": 0, "too_close_to_tell": 1}, "mean_difference": 0.0, "mean_absolute_difference_as_percent_of_the_mean_size": 2.0, "mean_absolute_difference_in_changes_between_members_as_percent_of_their_mean_size": 2.3}}}, {"quantity": "C 1s binding energy from the Fermi level, in eV", "methods_and_checks": ["Plane-wave PAW DFT in VASP 6.6.1, as the difference of total energies with and without a core hole, corrected on a surface for the hole's periodic images. Each functional takes the same structure, which r²SCAN+rVV10 in our DFT code relaxed, mostly from a learned potential's proposal. Each element's binding energies are tied to one measured line, so the functionals' agreement on their size shows little, and it's their changes between members that test them. The runs have a frozen core, and on our test molecules r²SCAN's 2p shifts of Al, Si, P and S were on average 6 to 7% larger than all-electron PySCF's, by up to 0.6 eV, and some metals' were off by as large a share or more. A small shift whose initial- and final-state parts nearly cancel can be off by a larger one. A member with unlike atoms of an element gives the sort that its note names. Unless the quantity names an element, that atom can be of another element from one member to the next, as the one that binds comes first. Outside metals each face has its own zero, its vacuum level, so a change of binding energy between faces includes that of their potentials, and spectra wouldn't show it as it stands. Members can differ in their site and coverage, and their own records have the known errors."], "members": [{"member": "bare Cu(111)", "note": "1s of C in MeSO3H, bonded to 3 H and S; its sort is unchecked against measurements", "r²SCAN": 285.68, "RPBE": 285.67, "PBEsol": 285.54}, {"member": "bare Co(0001)", "note": "1s of C in MeSO3H, bonded to 3 H and S; its sort is unchecked against measurements", "r²SCAN": 285.54, "RPBE": 285.62, "PBEsol": 285.48}, {"member": "bare Ru(0001)", "note": "1s of C in MeSO3H, bonded to 3 H and S; its own record has a doubt; its sort is unchecked against measurements. With a hole in every cell the work function is under 2 eV, so the species probably draws too many electrons.", "r²SCAN": 287.02, "RPBE": 286.85, "PBEsol": 286.78}, {"member": "Ru(0001), with a quarter layer of O in hcp hollows (2×2)", "note": "1s of C in MeSO3H, bonded to 3 H and S; its sort is unchecked against measurements", "r²SCAN": 285.39, "RPBE": 285.4, "PBEsol": 285.28}, {"member": "bare Mo(110)", "note": "1s of C in MeSO3H, bonded to 3 H and S; its own record has a doubt; its sort is unchecked against measurements. With a hole in every cell the work function is under 2 eV, so the species probably draws too many electrons.", "r²SCAN": 287.29, "RPBE": 287.09, "PBEsol": 287.09}, {"member": "Mo(110), with half a layer of O in threefold hollows (2×1)", "note": "1s of C in MeSO3H, bonded to 3 H and S; its sort is unchecked against measurements", "r²SCAN": 285.79, "RPBE": 285.81, "PBEsol": 285.7}, {"member": "bare W(110)", "note": "1s of C in MeSO3H, bonded to 3 H and S; its sort is unchecked against measurements", "r²SCAN": 285.86, "RPBE": 285.84, "PBEsol": 285.76}, {"member": "bare TiN(100)", "note": "1s of C in MeSO3H, bonded to 3 H and S; its sort is unchecked against measurements", "r²SCAN": 287.5, "RPBE": 287.24, "PBEsol": 287.26}], "agreement": {"margin": 0.1, "all methods": {"on_each_member's_sign": {"agree": 8, "disagree": 0}, "on_each_pair's_order": {"agree": 26, "disagree": 0, "too_close_to_tell": 2}}, "RPBE against r²SCAN": {"on_each_member's_sign": {"agree": 8, "disagree": 0}, "on_each_pair's_order": {"agree": 26, "disagree": 0, "too_close_to_tell": 2}, "mean_difference": -0.0688, "mean_absolute_difference_as_percent_of_the_mean_size": 0.0, "mean_absolute_difference_in_changes_between_members_as_percent_of_their_mean_size": 14.6}, "PBEsol against r²SCAN": {"on_each_member's_sign": {"agree": 8, "disagree": 0}, "on_each_pair's_order": {"agree": 26, "disagree": 0, "too_close_to_tell": 2}, "mean_difference": -0.148, "mean_absolute_difference_as_percent_of_the_mean_size": 0.1, "mean_absolute_difference_in_changes_between_members_as_percent_of_their_mean_size": 8.5}}}, {"quantity": "shift from free MeSO3H's C bonded to 3 H and S, in eV", "methods_and_checks": ["Plane-wave PAW DFT in VASP 6.6.1, as the difference of total energies with and without a core hole, corrected on a surface for the hole's periodic images. Each functional takes the same structure, which r²SCAN+rVV10 in our DFT code relaxed, mostly from a learned potential's proposal. Each element's binding energies are tied to one measured line, so the functionals' agreement on their size shows little, and it's their changes between members that test them. The runs have a frozen core, and on our test molecules r²SCAN's 2p shifts of Al, Si, P and S were on average 6 to 7% larger than all-electron PySCF's, by up to 0.6 eV, and some metals' were off by as large a share or more. A small shift whose initial- and final-state parts nearly cancel can be off by a larger one. A member with unlike atoms of an element gives the sort that its note names. Unless the quantity names an element, that atom can be of another element from one member to the next, as the one that binds comes first. Outside metals each face has its own zero, its vacuum level, so a change of binding energy between faces includes that of their potentials, and spectra wouldn't show it as it stands. Members can differ in their site and coverage, and their own records have the known errors."], "members": [{"member": "bare Cu(111)", "note": "1s of C in MeSO3H, bonded to 3 H and S; counted from free MeSO3H's C bonded to 3 H and S; its sort is unchecked against measurements", "r²SCAN": -1.6, "RPBE": -1.73, "PBEsol": -1.64}, {"member": "bare Co(0001)", "note": "1s of C in MeSO3H, bonded to 3 H and S; counted from free MeSO3H's C bonded to 3 H and S; its sort is unchecked against measurements", "r²SCAN": -1.58, "RPBE": -1.61, "PBEsol": -1.52}, {"member": "bare Ru(0001)", "note": "1s of C in MeSO3H, bonded to 3 H and S; counted from free MeSO3H's C bonded to 3 H and S; its own record has a doubt; its sort is unchecked against measurements. With a hole in every cell the work function is under 2 eV, so the species probably draws too many electrons.", "r²SCAN": -0.07, "RPBE": -0.3, "PBEsol": -0.15}, {"member": "Ru(0001), with a quarter layer of O in hcp hollows (2×2)", "note": "1s of C in MeSO3H, bonded to 3 H and S; counted from free MeSO3H's C bonded to 3 H and S; its sort is unchecked against measurements", "r²SCAN": -1.53, "RPBE": -1.59, "PBEsol": -1.52}, {"member": "bare Mo(110)", "note": "1s of C in MeSO3H, bonded to 3 H and S; counted from free MeSO3H's C bonded to 3 H and S; its own record has a doubt; its sort is unchecked against measurements. With a hole in every cell the work function is under 2 eV, so the species probably draws too many electrons.", "r²SCAN": -0.21, "RPBE": -0.48, "PBEsol": -0.27}, {"member": "Mo(110), with half a layer of O in threefold hollows (2×1)", "note": "1s of C in MeSO3H, bonded to 3 H and S; counted from free MeSO3H's C bonded to 3 H and S; its sort is unchecked against measurements", "r²SCAN": -1.25, "RPBE": -1.3, "PBEsol": -1.24}, {"member": "bare W(110)", "note": "1s of C in MeSO3H, bonded to 3 H and S; counted from free MeSO3H's C bonded to 3 H and S; its sort is unchecked against measurements", "r²SCAN": -1.36, "RPBE": -1.49, "PBEsol": -1.42}, {"member": "bare TiN(100)", "note": "1s of C in MeSO3H, bonded to 3 H and S; counted from free MeSO3H's C bonded to 3 H and S; its sort is unchecked against measurements", "r²SCAN": -1.93, "RPBE": -2.14, "PBEsol": -1.93}, {"member": "hydroxylated monoclinic HfO₂(-111), with 2.3 terminal OH and 2.3 bridging OH per nm²", "note": "1s of C in MeSO3H, bonded to 3 H and S; counted from free MeSO3H's C bonded to 3 H and S; its sort is unchecked against measurements", "r²SCAN": 0.1, "HSE06": 0.12, "PBEsol": 0.02}, {"member": "amorphous SiO₂ with 4.1 OH per nm²", "note": "1s of C in MeSO3H (which has no bond to the surface), bonded to 3 H and S; counted from free MeSO3H's C bonded to 3 H and S; its sort is unchecked against measurements", "r²SCAN": -1.22, "HSE06": -1.21, "PBEsol": -1.28}, {"member": "α-cristobalite SiO₂(101) with 4.9 single silanols per nm²", "note": "1s of C in MeSO3H (which has no bond to the surface), bonded to 3 H and S; counted from free MeSO3H's C bonded to 3 H and S; its sort is unchecked against measurements", "r²SCAN": -0.85, "HSE06": -0.84, "PBEsol": -0.89}, {"member": "amorphous SiO₂ with 4.1 Si–CH₃ per nm²", "note": "1s of C in MeSO3H (which has no bond to the surface), bonded to 3 H and S; counted from free MeSO3H's C bonded to 3 H and S; its sort is unchecked against measurements", "r²SCAN": -1.95, "HSE06": -1.95, "PBEsol": -2.01}, {"member": "α-cristobalite SiO₂(101) with 2.4 OSiMe₃ and 2.4 OH per nm²", "note": "1s of C in MeSO3H (which has no bond to the surface), bonded to 3 H and S; counted from free MeSO3H's C bonded to 3 H and S; its sort is unchecked against measurements", "r²SCAN": -1.23, "HSE06": -1.24, "PBEsol": -1.28}], "agreement": {"margin": 0.1, "all methods": {"on_each_member's_sign": {"agree": 11, "disagree": 0, "too_close_to_tell": 2}, "on_each_pair's_order": {"agree": 69, "disagree": 0, "too_close_to_tell": 9}}, "PBEsol against r²SCAN": {"on_each_member's_sign": {"agree": 11, "disagree": 0, "too_close_to_tell": 2}, "on_each_pair's_order": {"agree": 69, "disagree": 0, "too_close_to_tell": 9}, "mean_difference": -0.0346, "mean_absolute_difference_as_percent_of_the_mean_size": 4.1, "mean_absolute_difference_in_changes_between_members_as_percent_of_their_mean_size": 6.0}, "RPBE against r²SCAN": {"on_each_member's_sign": {"agree": 7, "disagree": 0, "too_close_to_tell": 1}, "on_each_pair's_order": {"agree": 24, "disagree": 0, "too_close_to_tell": 4}, "mean_difference": -0.139, "mean_absolute_difference_as_percent_of_the_mean_size": 11.6, "mean_absolute_difference_in_changes_between_members_as_percent_of_their_mean_size": 14.3}, "HSE06 against r²SCAN": {"on_each_member's_sign": {"agree": 4, "disagree": 0, "too_close_to_tell": 1}, "on_each_pair's_order": {"agree": 9, "disagree": 0, "too_close_to_tell": 1}, "mean_difference": 0.006, "mean_absolute_difference_as_percent_of_the_mean_size": 0.9, "mean_absolute_difference_in_changes_between_members_as_percent_of_their_mean_size": 1.6}}}, {"quantity": "shift from free MeSO3H's O bonded to H and S, in eV", "methods_and_checks": ["Plane-wave PAW DFT in VASP 6.6.1, as the difference of total energies with and without a core hole, corrected on a surface for the hole's periodic images. Each functional takes the same structure, which r²SCAN+rVV10 in our DFT code relaxed, mostly from a learned potential's proposal. Each element's binding energies are tied to one measured line, so the functionals' agreement on their size shows little, and it's their changes between members that test them. The runs have a frozen core, and on our test molecules r²SCAN's 2p shifts of Al, Si, P and S were on average 6 to 7% larger than all-electron PySCF's, by up to 0.6 eV, and some metals' were off by as large a share or more. A small shift whose initial- and final-state parts nearly cancel can be off by a larger one. A member with unlike atoms of an element gives the sort that its note names. Unless the quantity names an element, that atom can be of another element from one member to the next, as the one that binds comes first. Outside metals each face has its own zero, its vacuum level, so a change of binding energy between faces includes that of their potentials, and spectra wouldn't show it as it stands. Members can differ in their site and coverage, and their own records have the known errors."], "members": [{"member": "bare Cu(111)", "note": "1s of O in MeSO3H, bonded to H and S; counted from free MeSO3H's O bonded to H and S; its sort is unchecked against measurements", "r²SCAN": -2.2, "RPBE": -2.34, "PBEsol": -2.21}, {"member": "bare Co(0001)", "note": "1s of O in MeSO3H, bonded to H and S; counted from free MeSO3H's O bonded to H and S; its sort is unchecked against measurements", "r²SCAN": -2.18, "RPBE": -2.24, "PBEsol": -2.09}, {"member": "bare Ru(0001)", "note": "1s of O in MeSO3H, bonded to H and S; counted from free MeSO3H's O bonded to H and S; its sort is unchecked against measurements", "r²SCAN": -1.62, "RPBE": -1.76, "PBEsol": -1.59}, {"member": "Ru(0001), with a quarter layer of O in hcp hollows (2×2)", "note": "1s of O in MeSO3H, bonded to H and S; counted from free MeSO3H's O bonded to H and S; its sort is unchecked against measurements", "r²SCAN": -2.01, "RPBE": -2.08, "PBEsol": -1.97}, {"member": "bare Mo(110)", "note": "1s of O in MeSO3H, bonded to H and S; counted from free MeSO3H's O bonded to H and S; its sort is unchecked against measurements", "r²SCAN": -1.79, "RPBE": -1.96, "PBEsol": -1.75}, {"member": "Mo(110), with half a layer of O in threefold hollows (2×1)", "note": "1s of O in MeSO3H, bonded to H and S; counted from free MeSO3H's O bonded to H and S; its sort is unchecked against measurements", "r²SCAN": -1.96, "RPBE": -2.05, "PBEsol": -1.94}, {"member": "bare W(110)", "note": "1s of O in MeSO3H, bonded to H and S; counted from free MeSO3H's O bonded to H and S; its sort is unchecked against measurements", "r²SCAN": -2.17, "RPBE": -2.3, "PBEsol": -2.17}, {"member": "bare TiN(100)", "note": "1s of O in MeSO3H, bonded to H and S, and to Ti of the surface; counted from free MeSO3H's O bonded to H and S; its sort is unchecked against measurements", "r²SCAN": -2.51, "RPBE": -2.7, "PBEsol": -2.47}, {"member": "hydroxylated monoclinic HfO₂(-111), with 2.3 terminal OH and 2.3 bridging OH per nm²", "note": "1s of O in MeSO3H, bonded to H and S; counted from free MeSO3H's O bonded to H and S; its sort is unchecked against measurements", "r²SCAN": -0.44, "HSE06": -0.4, "PBEsol": -0.56}, {"member": "amorphous SiO₂ with 4.1 OH per nm²", "note": "1s of O in MeSO3H (which has no bond to the surface), bonded to H and S; counted from free MeSO3H's O bonded to H and S; its sort is unchecked against measurements", "r²SCAN": -1.16, "HSE06": -1.15, "PBEsol": -1.21}, {"member": "α-cristobalite SiO₂(101) with 4.9 single silanols per nm²", "note": "1s of O in MeSO3H (which has no bond to the surface), bonded to H and S; counted from free MeSO3H's O bonded to H and S; its sort is unchecked against measurements", "r²SCAN": -1.12, "HSE06": -1.11, "PBEsol": -1.14}, {"member": "amorphous SiO₂ with 4.1 Si–CH₃ per nm²", "note": "1s of O in MeSO3H (which has no bond to the surface), bonded to H and S; counted from free MeSO3H's O bonded to H and S; its sort is unchecked against measurements", "r²SCAN": -2.01, "HSE06": -2.02, "PBEsol": -2.07}, {"member": "α-cristobalite SiO₂(101) with 2.4 OSiMe₃ and 2.4 OH per nm²", "note": "1s of O in MeSO3H (which has no bond to the surface), bonded to H and S; counted from free MeSO3H's O bonded to H and S; its sort is unchecked against measurements", "r²SCAN": -1.8, "HSE06": -1.81, "PBEsol": -1.85}], "agreement": {"margin": 0.1, "all methods": {"on_each_member's_sign": {"agree": 13, "disagree": 0}, "on_each_pair's_order": {"agree": 66, "disagree": 0, "too_close_to_tell": 12}}, "PBEsol against r²SCAN": {"on_each_member's_sign": {"agree": 13, "disagree": 0}, "on_each_pair's_order": {"agree": 67, "disagree": 0, "too_close_to_tell": 11}, "mean_difference": -0.00385, "mean_absolute_difference_as_percent_of_the_mean_size": 2.5, "mean_absolute_difference_in_changes_between_members_as_percent_of_their_mean_size": 10.4}, "RPBE against r²SCAN": {"on_each_member's_sign": {"agree": 8, "disagree": 0}, "on_each_pair's_order": {"agree": 23, "disagree": 0, "too_close_to_tell": 5}, "mean_difference": -0.124, "mean_absolute_difference_as_percent_of_the_mean_size": 6.0, "mean_absolute_difference_in_changes_between_members_as_percent_of_their_mean_size": 17.3}, "HSE06 against r²SCAN": {"on_each_member's_sign": {"agree": 5, "disagree": 0}, "on_each_pair's_order": {"agree": 9, "disagree": 0, "too_close_to_tell": 1}, "mean_difference": 0.008, "mean_absolute_difference_as_percent_of_the_mean_size": 1.2, "mean_absolute_difference_in_changes_between_members_as_percent_of_their_mean_size": 3.1}}}, {"quantity": "shift from the substrate's own line, of a surface atom that the species has changed, in eV", "methods_and_checks": ["Plane-wave PAW DFT in VASP 6.6.1, as the difference of total energies with and without a core hole, corrected on a surface for the hole's periodic images. Each functional takes the same structure, which r²SCAN+rVV10 in our DFT code relaxed, mostly from a learned potential's proposal. Each element's binding energies are tied to one measured line, so the functionals' agreement on their size shows little, and it's their changes between members that test them. The runs have a frozen core, and on our test molecules r²SCAN's 2p shifts of Al, Si, P and S were on average 6 to 7% larger than all-electron PySCF's, by up to 0.6 eV, and some metals' were off by as large a share or more. A small shift whose initial- and final-state parts nearly cancel can be off by a larger one. A member with unlike atoms of an element gives the sort that its note names. Unless the quantity names an element, that atom can be of another element from one member to the next, as the one that binds comes first. Outside metals each face has its own zero, its vacuum level, so a change of binding energy between faces includes that of their potentials, and spectra wouldn't show it as it stands. Members can differ in their site and coverage, and their own records have the known errors."], "members": [{"member": "bare Cu(111)", "note": "2p3/2 of surface Cu bonded to 9 Cu, and to O of the species; its sort is unchecked against measurements", "r²SCAN": -0.38, "RPBE": -0.39, "PBEsol": -0.39}, {"member": "bare Co(0001)", "note": "2p3/2 of surface Co bonded to 9 Co, and to O of the species; its own record has a doubt; its sort is unchecked against measurements", "r²SCAN": -0.14, "RPBE": -0.17, "PBEsol": -0.16}, {"member": "bare Ru(0001)", "note": "3d5/2 of surface Ru bonded to 9 Ru, and to O of the species; its sort is unchecked against measurements", "r²SCAN": -0.23, "RPBE": -0.24, "PBEsol": -0.2}, {"member": "Ru(0001), with a quarter layer of O in hcp hollows (2×2)", "note": "3d5/2 of surface Ru bonded to 9 Ru, and to O of the species; its sort is unchecked against measurements", "r²SCAN": -0.28, "RPBE": -0.26, "PBEsol": -0.22}, {"member": "bare Mo(110)", "note": "3d5/2 of surface Mo bonded to 10 Mo, and to O of the species; its sort is unchecked against measurements", "r²SCAN": -0.09, "RPBE": -0.11, "PBEsol": -0.1}, {"member": "Mo(110), with half a layer of O in threefold hollows (2×1)", "note": "3d5/2 of surface Mo bonded to O and 10 Mo, and to O of the species; its sort is unchecked against measurements", "r²SCAN": 0.31, "RPBE": 0.25, "PBEsol": 0.26}, {"member": "bare W(110)", "note": "4f7/2 of surface W bonded to 10 W, and to O of the species; its sort is unchecked against measurements", "r²SCAN": 0.11, "RPBE": 0.1, "PBEsol": 0.11}, {"member": "bare TiN(100)", "note": "2p3/2 of surface Ti bonded to 5 N, and to O of the species; its sort is unchecked against measurements", "r²SCAN": 0.06, "RPBE": 0.04, "PBEsol": 0.04}, {"member": "hydroxylated monoclinic HfO₂(-111), with 2.3 terminal OH and 2.3 bridging OH per nm²", "note": "4f7/2 of surface Hf bonded to 6 O, and to O of the species; its sort is unchecked against measurements", "r²SCAN": 0.23, "HSE06": 0.24, "PBEsol": 0.22}], "agreement": {"margin": 0.1, "all methods": {"on_each_member's_sign": {"agree": 6, "disagree": 0, "too_close_to_tell": 3}, "on_each_pair's_order": {"agree": 28, "disagree": 0, "too_close_to_tell": 8}}, "PBEsol against r²SCAN": {"on_each_member's_sign": {"agree": 7, "disagree": 0, "too_close_to_tell": 2}, "on_each_pair's_order": {"agree": 28, "disagree": 0, "too_close_to_tell": 8}, "mean_difference": -0.00333, "mean_absolute_difference_as_percent_of_the_mean_size": 11.5, "mean_absolute_difference_in_changes_between_members_as_percent_of_their_mean_size": 12.2}, "RPBE against r²SCAN": {"on_each_member's_sign": {"agree": 5, "disagree": 0, "too_close_to_tell": 3}, "on_each_pair's_order": {"agree": 22, "disagree": 0, "too_close_to_tell": 6}, "mean_difference": -0.0175, "mean_absolute_difference_as_percent_of_the_mean_size": 11.2, "mean_absolute_difference_in_changes_between_members_as_percent_of_their_mean_size": 9.1}}}, {"quantity": "O 1s binding energy from the clean face's vacuum level, in eV", "methods_and_checks": ["Plane-wave PAW DFT in VASP 6.6.1, as the difference of total energies with and without a core hole, corrected on a surface for the hole's periodic images. Each functional takes the same structure, which r²SCAN+rVV10 in our DFT code relaxed, mostly from a learned potential's proposal. Each element's binding energies are tied to one measured line, so the functionals' agreement on their size shows little, and it's their changes between members that test them. The runs have a frozen core, and on our test molecules r²SCAN's 2p shifts of Al, Si, P and S were on average 6 to 7% larger than all-electron PySCF's, by up to 0.6 eV, and some metals' were off by as large a share or more. A small shift whose initial- and final-state parts nearly cancel can be off by a larger one. A member with unlike atoms of an element gives the sort that its note names. Unless the quantity names an element, that atom can be of another element from one member to the next, as the one that binds comes first. Outside metals each face has its own zero, its vacuum level, so a change of binding energy between faces includes that of their potentials, and spectra wouldn't show it as it stands. Members can differ in their site and coverage, and their own records have the known errors."], "members": [{"member": "hydroxylated monoclinic HfO₂(-111), with 2.3 terminal OH and 2.3 bridging OH per nm²", "note": "1s of O in MeSO3H, bonded to S, and to Hf of the surface; its sort is unchecked against measurements", "r²SCAN": 538.45, "HSE06": 538.47, "PBEsol": 538.39}, {"member": "amorphous SiO₂ with 4.1 OH per nm²", "note": "1s of O in MeSO3H (which has no bond to the surface), bonded to S; its sort is unchecked against measurements", "r²SCAN": 537.82, "HSE06": 537.82, "PBEsol": 537.84}, {"member": "α-cristobalite SiO₂(101) with 4.9 single silanols per nm²", "note": "1s of O in MeSO3H (which has no bond to the surface), bonded to S; the mean of 1 at 537.81 and 1 at 537.99 in r²SCAN; its sort is unchecked against measurements", "r²SCAN": 537.9, "HSE06": 537.89, "PBEsol": 537.94}, {"member": "amorphous SiO₂ with 4.1 Si–CH₃ per nm²", "note": "1s of O in MeSO3H (which has no bond to the surface), bonded to H and S; its sort is unchecked against measurements", "r²SCAN": 538.29, "HSE06": 538.29, "PBEsol": 538.18}, {"member": "α-cristobalite SiO₂(101) with 2.4 OSiMe₃ and 2.4 OH per nm²", "note": "1s of O in MeSO3H (which has no bond to the surface), bonded to S; its sort is unchecked against measurements", "r²SCAN": 537.24, "HSE06": 537.24, "PBEsol": 537.26}]}, {"quantity": "S 2p3/2 binding energy from the clean face's vacuum level, in eV", "methods_and_checks": ["Plane-wave PAW DFT in VASP 6.6.1, as the difference of total energies with and without a core hole, corrected on a surface for the hole's periodic images. Each functional takes the same structure, which r²SCAN+rVV10 in our DFT code relaxed, mostly from a learned potential's proposal. Each element's binding energies are tied to one measured line, so the functionals' agreement on their size shows little, and it's their changes between members that test them. The runs have a frozen core, and on our test molecules r²SCAN's 2p shifts of Al, Si, P and S were on average 6 to 7% larger than all-electron PySCF's, by up to 0.6 eV, and some metals' were off by as large a share or more. A small shift whose initial- and final-state parts nearly cancel can be off by a larger one. A member with unlike atoms of an element gives the sort that its note names. Unless the quantity names an element, that atom can be of another element from one member to the next, as the one that binds comes first. Outside metals each face has its own zero, its vacuum level, so a change of binding energy between faces includes that of their potentials, and spectra wouldn't show it as it stands. Members can differ in their site and coverage, and their own records have the known errors."], "members": [{"member": "hydroxylated monoclinic HfO₂(-111), with 2.3 terminal OH and 2.3 bridging OH per nm²", "note": "2p3/2 of S in MeSO3H, bonded to 3 O and C; its sort is unchecked against measurements", "r²SCAN": 175.13, "HSE06": 175.38, "PBEsol": 174.69}, {"member": "amorphous SiO₂ with 4.1 OH per nm²", "note": "2p3/2 of S in MeSO3H (which has no bond to the surface), bonded to 3 O and C; its sort is unchecked against measurements", "r²SCAN": 174.3, "HSE06": 174.5, "PBEsol": 173.92}, {"member": "α-cristobalite SiO₂(101) with 4.9 single silanols per nm²", "note": "2p3/2 of S in MeSO3H (which has no bond to the surface), bonded to 3 O and C; its sort is unchecked against measurements", "r²SCAN": 174.35, "HSE06": 174.55, "PBEsol": 173.99}, {"member": "amorphous SiO₂ with 4.1 Si–CH₃ per nm²", "note": "2p3/2 of S in MeSO3H (which has no bond to the surface), bonded to 3 O and C; its sort is unchecked against measurements", "r²SCAN": 173.26, "HSE06": 173.45, "PBEsol": 172.88}, {"member": "α-cristobalite SiO₂(101) with 2.4 OSiMe₃ and 2.4 OH per nm²", "note": "2p3/2 of S in MeSO3H (which has no bond to the surface), bonded to 3 O and C; its sort is unchecked against measurements", "r²SCAN": 173.72, "HSE06": 173.92, "PBEsol": 173.34}], "agreement": {"margin": 0.1, "all methods": {"on_each_member's_sign": {"agree": 5, "disagree": 0}, "on_each_pair's_order": {"agree": 9, "disagree": 0, "too_close_to_tell": 1}}, "HSE06 against r²SCAN": {"on_each_member's_sign": {"agree": 5, "disagree": 0}, "on_each_pair's_order": {"agree": 9, "disagree": 0, "too_close_to_tell": 1}, "mean_difference": 0.208, "mean_absolute_difference_as_percent_of_the_mean_size": 0.1, "mean_absolute_difference_in_changes_between_members_as_percent_of_their_mean_size": 2.7}, "PBEsol against r²SCAN": {"on_each_member's_sign": {"agree": 5, "disagree": 0}, "on_each_pair's_order": {"agree": 9, "disagree": 0, "too_close_to_tell": 1}, "mean_difference": -0.388, "mean_absolute_difference_as_percent_of_the_mean_size": 0.2, "mean_absolute_difference_in_changes_between_members_as_percent_of_their_mean_size": 3.7}}}, {"quantity": "C 1s binding energy from the clean face's vacuum level, in eV", "methods_and_checks": ["Plane-wave PAW DFT in VASP 6.6.1, as the difference of total energies with and without a core hole, corrected on a surface for the hole's periodic images. Each functional takes the same structure, which r²SCAN+rVV10 in our DFT code relaxed, mostly from a learned potential's proposal. Each element's binding energies are tied to one measured line, so the functionals' agreement on their size shows little, and it's their changes between members that test them. The runs have a frozen core, and on our test molecules r²SCAN's 2p shifts of Al, Si, P and S were on average 6 to 7% larger than all-electron PySCF's, by up to 0.6 eV, and some metals' were off by as large a share or more. A small shift whose initial- and final-state parts nearly cancel can be off by a larger one. A member with unlike atoms of an element gives the sort that its note names. Unless the quantity names an element, that atom can be of another element from one member to the next, as the one that binds comes first. Outside metals each face has its own zero, its vacuum level, so a change of binding energy between faces includes that of their potentials, and spectra wouldn't show it as it stands. Members can differ in their site and coverage, and their own records have the known errors."], "members": [{"member": "hydroxylated monoclinic HfO₂(-111), with 2.3 terminal OH and 2.3 bridging OH per nm²", "note": "1s of C in MeSO3H, bonded to 3 H and S; its sort is unchecked against measurements", "r²SCAN": 292.23, "HSE06": 292.33, "PBEsol": 292.12}, {"member": "amorphous SiO₂ with 4.1 OH per nm²", "note": "1s of C in MeSO3H (which has no bond to the surface), bonded to 3 H and S; its sort is unchecked against measurements", "r²SCAN": 290.91, "HSE06": 291.0, "PBEsol": 290.82}, {"member": "α-cristobalite SiO₂(101) with 4.9 single silanols per nm²", "note": "1s of C in MeSO3H (which has no bond to the surface), bonded to 3 H and S; its sort is unchecked against measurements", "r²SCAN": 291.29, "HSE06": 291.36, "PBEsol": 291.21}, {"member": "amorphous SiO₂ with 4.1 Si–CH₃ per nm²", "note": "1s of C in MeSO3H (which has no bond to the surface), bonded to 3 H and S; its sort is unchecked against measurements", "r²SCAN": 290.19, "HSE06": 290.25, "PBEsol": 290.09}, {"member": "α-cristobalite SiO₂(101) with 2.4 OSiMe₃ and 2.4 OH per nm²", "note": "1s of C in MeSO3H (which has no bond to the surface), bonded to 3 H and S; its sort is unchecked against measurements", "r²SCAN": 290.9, "HSE06": 290.97, "PBEsol": 290.82}], "agreement": {"margin": 0.1, "all methods": {"on_each_member's_sign": {"agree": 5, "disagree": 0}, "on_each_pair's_order": {"agree": 9, "disagree": 0, "too_close_to_tell": 1}}, "HSE06 against r²SCAN": {"on_each_member's_sign": {"agree": 5, "disagree": 0}, "on_each_pair's_order": {"agree": 9, "disagree": 0, "too_close_to_tell": 1}, "mean_difference": 0.078, "mean_absolute_difference_as_percent_of_the_mean_size": 0.0, "mean_absolute_difference_in_changes_between_members_as_percent_of_their_mean_size": 2.2}, "PBEsol against r²SCAN": {"on_each_member's_sign": {"agree": 5, "disagree": 0}, "on_each_pair's_order": {"agree": 9, "disagree": 0, "too_close_to_tell": 1}, "mean_difference": -0.092, "mean_absolute_difference_as_percent_of_the_mean_size": 0.0, "mean_absolute_difference_in_changes_between_members_as_percent_of_their_mean_size": 1.8}}}]}